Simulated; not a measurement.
{"formula": "CsCoAmS3", "space_group": "Cmcm", "property": "band gap", "method": {"name": "HSE06, without phonons or spin–orbit coupling", "program": "our DFT code", "known_error": "We have no test on such magnets, and in our tests on four magnetic dioxides of actinides HSE06 missed the measured gap by 0.3 eV on average."}, "notes": ["Whether the gap is direct is judged in the zone of the magnetic cell, which is twice as large as the crystal's primitive cell and folds its bands.", "With americium this gap may depend on the code: in our one test, of its diiodide, VASP's was 0.4 eV narrower than our DFT code's.", "HSE06 can open a false gap in a magnetic chalcogenide, pnictide or intermetallic compound of V, Cr, Fe, Co or Ni that is really a metal, or make a real gap far too wide: in one of our tests three times the measured one.", "HSE06 with spin–orbit coupling isn't set up here for magnets.", "Spin–orbit coupling, which is left out, splits a partly filled f shell, and may change this gap markedly.", "The remaining notes are on the crystal's structure and ground state.", "Nearly all the compounds of Am from which the hull is built are copies of like elements' compounds, so a missing competing phase is likelier than usual.", "A partly filled 5f shell has several states in r²SCAN, and a calculation can end in one that is up to 0.1 eV per atom above the lowest, with another gap and another ranking of the magnetic orders. In our tests against measurement, r²SCAN bound trivalent americium too weakly, by about 0.8 eV for each Am atom, and tetravalent by 0.4. So it can make americium divalent where it really isn't.", "The ground state's moments on americium are the spins alone, without the orbital moments that spin–orbit coupling brings. In trivalent americium, the usual kind, the orbital moment cancels the spin, so americium may really have no moment.", "r²SCAN puts the filled 5f levels of americium too high and the empty ones too low, which can close a gap.", "Without a U, r²SCAN+rVV10 can turn an insulating sulfide or selenide with moments into a metal, as r²SCAN did GaV₄S₈ in our tests, though most such metals had no gap in HSE06 either.", "r²SCAN+rVV10 can give a metal moments that are too large, or that the real one lacks, and can choose the wrong order."], "caution": "The crystal's structure or ground state is in some doubt; see the notes after the results.", "values": {"band_gap_eV": 0.61, "gap_type": "indirect", "least_direct_gap_eV": 1.05, "band_gap_with_spin_orbit_eV": null}, "structure": {"cell": {"a": 3.991, "b": 15.152, "c": 10.565}, "sites": [["Cs", "4c", 0, 0.2638, 0.25], ["Co", "4c", 0, 0.5364, 0.25], ["Am", "4a", 0, 0, 0], ["S", "4c", 0, 0.9509, 0.25], ["S", "8f", 0, 0.3852, 0.5672]], "relaxed_in": "r²SCAN+rVV10", "starting_structure": "a guess, made by putting other elements into another crystal's structure, with its cell estimated from like compounds, by learned potentials and a fit to DFT's volumes"}, "ground_state": {"method": "r²SCAN+rVV10", "program": "our DFT code", "energy_above_hull_meV_per_atom": 0, "band_gap_eV": 0.0, "band_gap_with_spin_orbit_eV": 0.0, "magnetic_order": "antiferromagnetic", "kind_of_order_is_decided_in_this_method": false}, "notes_on_the_results": {"notes": ["The structure was relaxed as a metal's, since r²SCAN+rVV10 leaves it no gap.", "The remaining notes are on the crystal's structure and ground state.", "The magnetic order is undecided, since the lowest states are too close to rank with confidence.", "Spin–orbit coupling takes the ground state's density of states at the Fermi level from 0.39 to 0.49 per eV per atom."]}, "run_times": {"this_property": ["Our DFT code, HSE06 single point with band energies, 2 runs (24 atoms, 24 k-points, bands at 7 k-points, spin-polarised): 19 to 20 min each on 32 vCPUs (Intel Xeon).", "Our DFT code, PBEsol+U single point, 2 runs (24 atoms, 6 k-points, spin-polarised): 25 to 58 s each on 4 vCPUs (Intel Xeon).", "Our DFT code, PBEsol+U search for the lowest filling of the orbitals (24 atoms, 6 k-points, spin-polarised, light settings): 6.7 min on 4 vCPUs (Intel Xeon).", "Together these used 21 vCPU-hours."]}}